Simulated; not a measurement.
{"step": "CH2C* → CHC* + H*", "face": "ZrSi₂(021)", "about": "Part of a network of reactions for the thermal atomic layer deposition of ZrSi2 on itself. The slab was cut from the crystal at rev-vdW-DF2's lattice (a = 3.698, b = 14.789, c = 3.674 Å), and is 8.9 Å thick, with its lowest 56% of atoms held and Si outermost. In rev-vdW-DF2 it had the lowest surface energy, by only 2.8%, of 36 endings of 9 low-index faces that aren't polar, each in its smallest cell, at chemical potentials midway between those of the film's equilibria with its two neighbouring solids. In rev-vdW-DF2's tests of this slab with Cl, CO and an adatom, a finer k-mesh than the energies' moved an energy of adsorption by up to 0.02 eV (1.3%), a wider cell (where the site was the same) by 0.03 eV (2.3%), and more held layers by 0.10 eV (7.1%), where the percentages are of those energies' mean size. By rev-vdW-DF2's static energies this ending would take up more Si even at the film's Si-poor limit, so a lone fragment here binds to a face that would probably be partly covered.", "method": "Plane-wave PAW DFT in our DFT code. rev-vdW-DF2 made the structures and vibrations, from starts that learned potentials proposed, and r²SCAN+rVV10, optB88-vdW and RPBE are single points on those structures. optB88-vdW is close kin to rev-vdW-DF2, so their agreement shows little, and RPBE has no dispersion, so it binds large fragments too weakly. A star marks what is adsorbed. Each fragment is alone in its cell on a clean face, where a film that grows is crowded and rough. Energies are electronic, with no zero-point energy unless they say so. The slab is Zr18Si36, with its lowest 30 atoms held, in a cell of 0.92 nm² by 25 Å, with a dipole correction. Its k-mesh is 2×2 shifted for structures and 3×3 for energies, which are extrapolated from a Gaussian smearing of 0.2 eV. Each energy had a search for lower electronic states. rev-vdW-DF2's also tested for a magnet, and the other methods have spin only where it found one. Wavenumbers are with the slab held still, so by the reduced mass the stretch of a bond to one of its atoms is too low, by up to about half where that atom is much the lighter. Reactants and products are each at their lowest found, and apart, from runs that aren't among those timed here. Atoms count as bonded within 1.22 times the sum of their covalent radii plus 0.1 Å, and hollows of different stacking aren't told apart.", "search": "The learned potential PET-MAD began 18 scans and 40 guesses with the bonds half made, and refined the lowest, which it also tried at 24 other places. Another learned potential climbed from 32 copies of the lowest tops. DFT tried 3 of the lowest paths, and a lower one may exist. Moves between sites and conformers are taken to be faster than the step. One calculator jumped between all these structures, which is the likely cause of any warning on its trajectory's energy.", "known_errors": ["Against 15 barriers of small molecules on Ru, Rh, Ir and NiAl, derived from measurements (three are those of functionals that match molecular beams, one of them RPBE), the mean absolute error was 0.41 eV (46% of the mean size) in rev-vdW-DF2, 0.50 (55%) in r²SCAN+rVV10, 0.35 (39%) in optB88-vdW and 0.16 (18%) in RPBE. On average rev-vdW-DF2 put the 7 from the gas 0.56 eV (77%) too low, the 5 splittings on the surface 0.29 eV (31%) too low and the 3 recombinations 0.28 eV (22%) too high. In rev-vdW-DF2, 29 differences between them of over 0.2 eV (0.87 on average) were 58% off, and 86% had the right sign. So rev-vdW-DF2 missed our pass mark (0.2 eV and 25%, with differences under 50% off and 85% right in sign). RPBE met it. Trends between faces are barely tested. No measured case had a halogen, a precursor or a large ligand, or was on Mo or a silicide.", "A random 162 steps were searched again on PET-MAD alone, about three times as hard and from another seed. In rev-vdW-DF2 its top was over 0.1 eV lower (about 14% of a typical barrier) in 24, and that much higher in 11. Only 10 of the lower ones were converged saddles that lead to the products, and those were at most 0.5 eV lower.", "As a test of the program alone, VASP made r²SCAN+rVV10 single points on the same structures for 1099 steps of smaller fragments without spin. Its barriers differed from our DFT code's by a mean 0.004 eV (0.6% of their mean size), and by at most 0.03."], "outcome": "The top is a saddle that was converged on DFT's forces, with a negative curvature along its mode. DFT relaxations from its two sides gave the structures before and after it. Those could stop at 0.05 eV/Å, so either may be a shelf and no true minimum.", "top_above_the_reactants_eV": {"rev-vdW-DF2": 0.96, "r²SCAN+rVV10": 0.94, "optB88-vdW": 1.01, "RPBE": 1.05, "range": "0.11 eV, 11% of their mean size (0.07 eV without RPBE)"}, "reaction_energy_eV": {"rev-vdW-DF2": -0.01, "r²SCAN+rVV10": -0.14, "optB88-vdW": 0.0, "RPBE": 0.07, "range": "0.21 eV, of values near zero (0.14 eV without RPBE)", "signs": "differ, but only by RPBE's"}, "rates": {"about": "By transition-state theory, at kT/h over the highest in free energy of the top and the two sides, with no tunnelling, diffusion or count of equivalent paths. Where two fragments meet, a constant is per site, and is to be multiplied by both coverages. The adsorbate's atoms vibrate harmonically on a rigid slab, with imaginary modes and those under 50 cm⁻¹ raised to that, which understates the entropy of what is loosely bound.", "°C": [200, 300, 400], "forward": {"rev-vdW-DF2_zero_point_change_to_the_top_eV": -0.15, "rev-vdW-DF2_prefactor_over_the_top_at_300_°C_per_s": "3.9e+12", "log10_rate_constant_per_s": {"rev-vdW-DF2": [4.0, 5.5, 6.6], "r²SCAN+rVV10": [4.1, 5.6, 6.7], "optB88-vdW": [3.5, 5.1, 6.2], "RPBE": [3.0, 4.7, 5.9], "range": [1.1, 0.9, 0.8], "range_without_RPBE": [0.6, 0.5, 0.5]}}, "backward": {"rev-vdW-DF2_zero_point_change_to_the_top_eV": -0.04, "rev-vdW-DF2_prefactor_over_the_top_at_300_°C_per_s": "5.9e+12", "log10_rate_constant_per_s": {"rev-vdW-DF2": [2.8, 4.6, 5.8], "r²SCAN+rVV10": [1.7, 3.6, 5.0], "optB88-vdW": [2.4, 4.3, 5.5], "RPBE": [2.7, 4.5, 5.8], "range": [1.1, 1.0, 0.8], "range_without_RPBE": [1.1, 1.0, 0.8]}}}, "in_rev-vdW-DF2": {"apart": {"CH2C*": "C to 1 Si and 2 Zr; C to 1 Zr", "CHC*": "C to 1 Si and 2 Zr; C to 1 Si and 1 Zr", "H*": "H to 1 Si and 1 Zr"}, "along_the_path": {"before": {"eV_against_the_top_on_the_structures_mesh": -0.79, "parting_C2–H3_Å": 1.1, "bonded": "C to 2 Si and 2 Zr; C to 1 Si"}, "top": {"eV_against_the_top_on_the_structures_mesh": 0.0, "parting_C2–H3_Å": 1.62, "bonded": "C to 1 Si and 2 Zr; C to 1 Si and 1 Zr; H to 1 Si and 1 Zr"}, "after": {"eV_against_the_top_on_the_structures_mesh": -0.33, "parting_C2–H3_Å": 2.65, "bonded": "C to 1 Si and 2 Zr; C to 1 Si and 1 Zr; H to 1 Si and 1 Zr"}}, "at_the_top": {"bonds_to_the_slab_Å": {"C1–Si(s)": [1.79], "C1–Zr(s)": [2.32, 2.42], "C2–Si(s)": [1.89], "C2–Zr(s)": [2.5], "H3–Si(s)": [1.9], "H3–Zr(s)": [2.0]}, "own_bonds_Å": {"C1–C2": 1.42, "C2–H4": 1.1}, "bader_charge_e": -2.33, "bader_charges_e": {"C1": -1.4, "C2": -0.77, "H3": -0.24, "H4": 0.07}, "work_function_eV": {"clean": 4.95, "with_it": 4.58}, "d_band_centre_of_the_bonded_atoms_when_clean_eV": 1.29, "largest_move_of_a_slab_atom_Å": 0.35, "wavenumbers_cm-1": "983i 302 346 420 502 568 699 888 1044 1233 1390 2977", "structure_Å": "C1 0.00 0.00 0.18; C2 0.39 -1.13 0.95; H3 -0.33 -2.55 0.63; H4 0.07 -1.29 1.99; Zr(s) -0.60 -1.88 -1.23; Zr(s) 1.41 1.13 -1.27; Si(s) -1.46 0.91 -0.31; Si(s) 2.07 -1.54 0.18; Si(s) -0.19 -4.35 0.02"}}, "run_times": ["a search for a fragment's poses with the learned potential PET-MAD (58 atoms): 118 s on 16 vCPUs (AMD EPYC).", "a search for a step's saddles with the learned potential PET-MAD (58 atoms): 752 s on 16 vCPUs (Intel Xeon).", "rev-vdW-DF2 search for a saddle and its ends in our DFT code, with the learned potential PET-MAD choosing the steps (58 atoms): 535 s on 16 vCPUs (AMD EPYC).", "rev-vdW-DF2 relaxation of a slab in our DFT code (54 atoms): 18 s on 16 vCPUs (AMD EPYC).", "rev-vdW-DF2 single point on a slab in our DFT code, with a search for lower electronic states, 3 runs (54 to 58 atoms): 11 to 156 s each on 16 vCPUs (AMD EPYC).", "r²SCAN+rVV10 single point on a slab in our DFT code, with a search for lower electronic states, 2 runs (54 to 58 atoms): 105 to 119 s each on 16 vCPUs (Intel Xeon).", "optB88-vdW single point on a slab in our DFT code, with a search for lower electronic states, 2 runs (54 to 58 atoms): 50 to 91 s each on 16 vCPUs (Intel Xeon).", "RPBE single point on a slab in our DFT code, with a search for lower electronic states, 2 runs (54 to 58 atoms): 13 to 16 s each on 16 vCPUs (AMD EPYC).", "searches for saddles and their ends with a learned potential, and not DFT (58 atoms): 15 s on one shared H100.", "rev-vdW-DF2 force constants of an adsorbate by finite differences in our DFT code (58 atoms): 185 s on 16 vCPUs (AMD EPYC)."]}